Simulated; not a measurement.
{"formula": "Cs2CdZnF6", "space_group": "Fm-3m", "property": "band gap", "method": {"name": "HSE06, without phonons or spin–orbit coupling, but for the values that name the coupling", "program": "dft"}, "values": {"band_gap_eV": 5.75, "gap_type": "direct", "valence_top_at": "Γ", "conduction_bottom_at": "Γ", "least_direct_gap_eV": 5.75, "band_gap_with_spin_orbit_eV": 5.75}, "structure": {"cell": {"a": 8.674}, "sites": [["Cs", "8c", 0.25, 0.25, 0.25], ["Cd", "4a", 0, 0, 0], ["Zn", "4b", 0.5, 0.5, 0.5], ["F", "24e", 0.2613, 0, 0]], "relaxed_in": "r²SCAN", "starting_structure": "a calculated one from the Alexandria database"}, "ground_state": {"method": "r²SCAN", "program": "dft", "energy_above_hull_meV_per_atom": 7, "band_gap_eV": 4.26, "magnetic_order": "none"}, "notes_on_the_results": {"notes": ["Spin–orbit coupling doesn't change the gap in r²SCAN on this structure, and so is taken not to change HSE06's."], "on_the_method": {"known_error": "In our tests on ten ionic halides to which it gave 4 to 6 eV, HSE06 was 1.1 to 2.6 eV narrower than the measured band gap."}}, "run_times": {"this_property": ["HSE06 single point with band energies (10 atoms, 3×3×3 k-mesh, bands at 2 k-points): 9 s on 16 vCPUs (Intel Xeon).", "r²SCAN+SOC single point with band energies (10 atoms, 4×4×4 k-mesh, with a search for the band edges over many further k-points): 7 s on 16 vCPUs (Intel Xeon).", "Together these used 4.3 vCPU-minutes.", "Of these, the runs added for a study of the band edges with spin–orbit coupling (methods run: r²SCAN+SOC) used 1.9 vCPU-minutes.", "A calculation may also rest on runs that weren't added for it."]}}